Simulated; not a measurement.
{"formula": "Ba3SrIr2O9", "space_group": "C2/c", "property": "surface energy and work function", "of": {"face": "(0 0 1)", "termination": "half a plane of BaO, with O at 0.22 Å and Ir at 1.25 Å beneath it as cut"}, "method": {"name": "r²SCAN on a slab", "program": "dft", "known_error": "In our r²SCAN tests on four faces of Fe and Ni, work functions were 0.25 to 1.0 eV too low, and Fe's mean surface energy matched measurement; other magnets' are untested."}, "notes": ["The slab was started in the crystal's magnetic order, and no other was tried at the face.", "The surface stress is rough: in our test on one face of a metal, it went from 0.8 to 1.9 N/m with the mesh and the thickness.", "The moments are sizes, for each element's outermost atoms, however deep those lie. Each is within a sphere whose radius is about 0.4 of its atom's shortest bond, so a change in that bond at the face changes the value by that alone.", "The cut leaves half of one plane on each side, and a face that ends in a whole plane can have very different values.", "The slab is bare and stoichiometric. A learned potential (PET-OMat) chose its cut and starting positions, from which r²SCAN relaxed it, with its middle held. A reconstruction may have been missed, and no other thickness was tried.", "The values leave out spin–orbit coupling.", "The remaining notes are on the crystal's structure and ground state.", "The magnetic orders were compared without spin–orbit coupling, which is strong on Ir, and can change which is lowest.", "r²SCAN can choose the wrong magnetic order, or give one to a crystal that really has none."], "caution": "Some of these results are doubtful; see the notes after them.", "values": {"surface_energy_J_per_m2": 0.96, "work_function_eV": 3.79, "tensile_surface_stress_averaged_over_directions_N_per_m": -1.2, "outer_atoms_move_out_from_slab_middle_A": {"O": 0.33, "Ba": 0.25}, "moment_within_spheres_of_topmost_atoms_μB": {"Ir": 0.98}, "their_moment_within_spheres_in_the_crystal_μB": {"Ir": 0.35}}, "structure": {"cell": {"a": 6.029, "b": 10.322, "c": 14.891, "beta": 92.95}, "sites": [["Ba", "4e", 0, 0.0098, 0.25], ["Ba", "8f", 0.0076, 0.3331, 0.5899], ["Sr", "4a", 0, 0, 0], ["Ir", "8f", 0.0229, 0.336, 0.1663], ["O", "4e", 0, 0.4912, 0.25], ["O", "8f", 0.0444, 0.1817, 0.095], ["O", "8f", 0.1784, 0.4083, 0.4239], ["O", "8f", 0.2311, 0.0904, 0.8933], ["O", "8f", 0.2287, 0.2613, 0.2649]], "relaxed_in": "r²SCAN", "starting_structure": "a calculated one from the Materials Project", "slab": {"atoms": 60, "thickness_A": 14.9, "surface_cell": {"a": 6.03, "b": 10.32, "gamma": 90.0}}}, "ground_state": {"method": "r²SCAN", "program": "dft", "energy_above_hull_meV_per_atom": 13, "magnetic_order": "antiferromagnetic"}, "notes_on_the_results": {"notes": ["Those differ slightly, which adds to the error of any difference between the runs, and can by itself fail a check.", "Relaxing moves O atoms by up to 1.2 Å, so the values are of a face that has rearranged, and may no longer end as it was cut.", "The slab has a gap of 0.11 eV, at whose middle the Fermi level is taken.", "The cut breaks 22.5 Ba–O (2.69 to 3.32 Å), 9.6 Ir–O (2.03 to 2.04 Å) and 3.2 Ir–Ir (2.52 Å) bonds per nm², besides 3.2 Ba–O (3.48 Å) contacts, for the two new faces together.", "Another cut of this face, which the learned potential puts about as low or lower, wasn't calculated to the end or failed a check.", "The remaining notes are on the crystal's structure and ground state.", "Without a U, the gap in r²SCAN of a compound with moments on an open d shell can be several times too narrow.", "By the formula's charges, its Ir has four 5d electrons, and in an octahedron spin–orbit coupling usually leaves such an ion with no moment (J = 0). So the real crystal may well have no moments on Ir, and no order of them. In our tests K₂OsBr₆ and Ba₂YIrO₆ kept their moments even with the coupling, though both are really non-magnetic (Warzanowski et al., doi:10.1103/PhysRevB.108.125120, 2023; and Hammerath et al., arXiv:1707.06027, 2017)."]}, "run_times": {"this_property": ["The learned potential PET-OMat, first guess at the structure, which DFT may not use (60 atoms): 13 s on 4 vCPUs (AMD EPYC).", "The learned potential PET-OMat, screening and relaxations of candidate slabs, 4 runs: from 2.1 min (at most 96 atoms, 1 face) to 10 min (at most 164 atoms, 3 faces) on 16 vCPUs (AMD EPYC), summing to 19 min.", "r²SCAN relaxation in a fixed cell, 2 runs (60 atoms, spin-polarised, cell with vacuum): 6.1 min (18 k-points, 9 steps) and 6.8 min (24 k-points, 8 steps) on 16 vCPUs (AMD EPYC).", "r²SCAN relaxation in a fixed cell (120 atoms, 12 k-points, spin-polarised, cell with vacuum, 7 steps): 11 min on 32 vCPUs (AMD EPYC).", "r²SCAN single point, 7 runs (spin-polarised): from 3.1 min (60 atoms, 252 k-points) to 16 min (120 atoms, 20 k-points, cell with vacuum) on 16 vCPUs (AMD EPYC), summing to 46 min.", "r²SCAN relaxation in a fixed cell (60 atoms, 24 k-points, spin-polarised, cell with vacuum, 7 steps): 59 min on 16 vCPUs (AMD EPYC).", "r²SCAN relaxation in a fixed cell (60 atoms, 24 k-points, spin-polarised, cell with vacuum, 11 steps): 5.2 h on 32 vCPUs (Intel Xeon).", "r²SCAN single point, with its SCF unconverged (60 atoms, 54 k-points, spin-polarised, cell with vacuum): 1.7 h on 16 vCPUs (AMD EPYC).", "r²SCAN single point (60 atoms, 54 k-points, spin-polarised, cell with vacuum): 82 min on 32 vCPUs (Intel Xeon).", "r²SCAN single point with band energies, 2 runs (spin-polarised, cell with vacuum): 8.0 min (60 atoms, 54 k-points, bands at 17 k-points) and 20 min (120 atoms, 20 k-points, bands at 14 k-points) on 16 vCPUs (AMD EPYC).", "r²SCAN relaxation in a fixed cell, with its SCF unconverged (60 atoms, 24 k-points, spin-polarised, cell with vacuum): 32 min on 16 vCPUs (AMD EPYC).", "Together these used 296 vCPU-hours.", "These runs were for 5 cuts of its faces together."]}}